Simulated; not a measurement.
{"material": "amorphous SiO₂/largely crystalline HfO₂ with an oxide layer of 50% C and 50% Ca", "family": "dipole layers between amorphous silica and largely crystalline hafnia", "design": {"dopant": "C", "codopant": "Ca", "share": 50}, "added_cations_1e14_per_cm2": {"C": 3.63, "Ca": 3.63}, "method": "Learned potentials made this structure. NEP89 quenched the two films, and PET-MAD relaxed them, and then, with every mass set to 25 u, melted the middle of the stack at 5000 K, held it at 3200 K for 4.5 ps, cooled it to 1400 K in 9 ps and then to 100 K, and relaxed it. r²SCAN at 500 eV (PAW, Γ point, dipole correction) then relaxed it for up to 12 steps, towards 0.12 eV/Å. Atoms tagged 0 stayed where the potentials put them, and those tagged 2 moved as one body. The undoped stacks' and crystalline oxides' values were calculated beforehand in the DFT code, with the same PAW files. A threshold shift is the vacuum step of a blank, which is the same stack with a layer of HfO₂, less this stack's. In trials with C alone, no chain of bonds joined the silica to the hafnia in 12 of 16 cells. The shift of such a cell is that of two separate faces with the oxide between them, and not of a bonded gate stack. About half of the carbon was free CO₂.", "check_against_measurements": "This method missed its check: for six elements, differences between mean shifts were 0.32 V off, where 0.25 was allowed and predicting no change gives 0.44. That supports a large change's direction, and not its size. The other quantities are unchecked. No measured shift was compared for C. No measured shift was compared for Ca.", "limits": "There is no silicon channel, gate metal or fixed charge, and the layer was put at the interface by hand. The potentials have no explicit long-range electrostatics. PET-MAD's energies favour large dipoles more than r²SCAN's do, so it probably exaggerates differences between layers. The slab's free faces can set its gap. The melt's height is fixed by an assumed volume for each oxide, which the added thickness mostly repeats.", "note": "This is one small glass. Its step scatters from glass to glass by 0.6 to 1.2 V, depending on the layer, so only the mean of many is a prediction. A state's shares are as the DFT code divides it among the atoms, and another division would give other shares.", "zero_of_the_shifts": "The blank only adds HfO₂ to HfO₂, which should shift nothing, yet its vacuum step lies 0.26 ± 0.05 V from that of the stack with no layer, for an unknown cause. So the zero of these shifts is unsure by about that much, and those from the blank were mostly more negative than the measured ones.", "threshold_shift_of_all_cells_V": {"mean": -0.777, "standard_error": 0.092, "cells": 124, "mean_from_the_stack_with_no_layer": -0.517}, "r2SCAN": {"vacuum_step_hafnia_less_silica_eV": -0.14, "slab_gap_eV": 3.901, "highest_filled_state_shares": {"O": 0.95, "Si": 0.04, "Hf": 0.0, "C": 0.0, "Ca": 0.01}, "lowest_empty_state_shares": {"O": 0.41, "Si": 0.0, "Hf": 0.58, "C": 0.0, "Ca": 0.0}, "threshold_shift_V": -0.314, "largest_force_left_eV_per_angstrom": 0.11, "dopants": {"C": {"effective_coordination_number": 2.64, "oxygen_bond_angstrom": 1.245, "share_of_its_oxygens_on_Si": 0.27, "share_of_its_oxygens_on_Hf": 0.09}, "Ca": {"effective_coordination_number": 5.19, "oxygen_bond_angstrom": 2.346, "share_of_its_oxygens_on_Si": 0.43, "share_of_its_oxygens_on_Hf": 0.24}}, "Si_O_Si_bridges": 42, "oxygens_on_one_Si": 12, "O_O_bonds": 0}, "structure_from_the_learned_potentials": {"cell_angstrom": [10.5, 10.5, 30.0], "elements": "O O Si Si Si O O O Si O O Si O O Si O Si O Si Si O O O O O Si O Si O O O O Si O Si Si O O Si O O O O Si O O O O O O Si O O Si O O O O O O Si O Si O Si Si O O O Si Si O O O O O O O Hf O O Hf O Hf O Hf Hf O Hf O Hf Hf O O Hf O O O Hf O O O O O O Hf O O Hf O O Hf O O Hf O Hf O Hf O Hf Hf Hf O Hf O Hf O O O Hf O O O O O O O O O Hf O O Hf O C O Ca Ca O Ca O O O C C O O O O Ca O C O", "tags": "11100011100110011011101000011110000000100010011110101111001111101011100022111121112122111221121122212221122111211111211112212211121212112211111211111111111111111111", "positions_angstrom": [[5.724, 9.188, 10.991], [1.296, 9.875, 11.824], [0.622, 6.18, 11.428], [5.177, 0.056, 7.113], [10.236, 8.836, 7.499], [8.065, 0.122, 8.812], [4.36, 7.082, 10.372], [9.673, 3.415, 14.125], [5.253, 4.779, 14.828], [1.141, 4.42, 7.892], [4.697, 5.555, 5.932], [9.408, 4.569, 13.046], [9.831, 0.827, 10.84], [2.021, 5.082, 5.528], [1.091, 3.98, 6.326], [10.125, 1.56, 15.929], [2.726, 4.029, 15.942], [6.965, 6.523, 7.076], [9.162, 10.149, 9.949], [4.648, 4.06, 9.516], [1.139, 6.25, 9.822], [5.476, 10.496, 8.676], [8.034, 6.89, 9.418], [4.266, 1.364, 6.714], [8.49, 2.088, 7.083], [3.159, 6.142, 6.058], [2.283, 10.496, 5.742], [5.242, 10.475, 10.24], [0.177, 4.725, 12.04], [1.734, 1.857, 10.82], [6.024, 1.246, 10.988], [9.384, 10.019, 6.703], [2.674, 8.983, 6.256], [4.204, 9.258, 6.833], [2.622, 1.268, 6.726], [8.585, 3.684, 6.739], [8.774, 4.814, 7.92], [2.877, 6.382, 7.645], [2.852, 1.467, 9.726], [6.706, 0.15, 6.506], [2.934, 7.616, 5.374], [1.292, 8.655, 7.087], [0.612, 1.495, 13.274], [8.154, 0.487, 7.234], [1.854, 2.555, 6.147], [8.391, 9.123, 10.933], [3.196, 4.75, 9.61], [3.621, 0.147, 10.376], [5.661, 4.169, 10.787], [9.471, 7.399, 7.306], [6.498, 4.062, 12.153], [7.084, 4.106, 6.148], [6.95, 7.133, 11.738], [0.758, 0.847, 11.747], [5.802, 4.924, 13.301], [3.611, 4.509, 14.64], [10.009, 3.853, 5.893], [5.543, 4.683, 8.296], [3.783, 3.47, 17.102], [9.697, 6.98, 11.421], [8.288, 7.504, 10.872], [4.753, 7.812, 12.935], [0.281, 2.336, 14.64], [2.164, 1.002, 8.286], [5.343, 7.636, 11.448], [2.068, 5.464, 8.708], [1.61, 3.041, 15.301], [4.093, 2.498, 9.426], [7.103, 4.426, 18.045], [8.352, 6.4, 7.938], [6.032, 5.204, 6.822], [10.206, 9.215, 9.079], [9.308, 3.276, 22.981], [1.802, 10.136, 22.363], [9.946, 1.709, 21.09], [6.513, 0.355, 13.011], [7.734, 9.055, 17.843], [4.57, 6.588, 19.042], [3.245, 8.537, 22.811], [9.22, 9.704, 13.854], [7.512, 4.392, 20.92], [8.833, 8.444, 19.391], [9.887, 8.62, 24.626], [5.692, 3.549, 21.495], [1.833, 1.542, 24.288], [3.014, 1.5, 22.625], [6.316, 10.366, 18.371], [4.93, 5.613, 21.697], [5.85, 3.038, 17.453], [4.062, 3.318, 22.777], [8.62, 1.357, 22.777], [0.588, 0.057, 20.648], [0.176, 8.606, 20.436], [6.744, 4.693, 23.522], [5.934, 10.448, 21.654], [9.693, 3.289, 18.837], [9.699, 6.97, 22.74], [7.146, 7.683, 24.552], [5.87, 6.557, 23.601], [2.444, 10.337, 19.18], [9.813, 10.112, 22.486], [1.438, 3.492, 22.488], [1.914, 8.588, 24.441], [6.736, 2.006, 22.262], [6.469, 2.514, 12.74], [0.559, 6.863, 24.201], [1.656, 6.752, 22.502], [1.964, 1.665, 20.857], [5.868, 7.217, 20.601], [2.27, 5.054, 20.613], [1.826, 4.967, 24.51], [3.402, 1.786, 19.273], [9.882, 0.064, 18.882], [9.808, 6.644, 19.102], [9.339, 1.618, 17.753], [5.229, 9.157, 19.917], [8.653, 5.18, 22.742], [7.366, 6.825, 19.302], [0.674, 3.332, 20.516], [6.936, 0.636, 20.01], [0.918, 6.723, 20.483], [2.956, 5.113, 22.802], [0.445, 3.325, 24.182], [4.836, 1.222, 17.964], [8.316, 8.48, 23.148], [9.829, 1.36, 24.469], [3.326, 8.483, 19.018], [10.085, 5.023, 20.973], [7.383, 1.548, 17.457], [7.312, 10.273, 23.145], [3.157, 5.081, 18.662], [9.849, 5.151, 24.522], [1.962, 3.218, 18.921], [5.33, 8.328, 22.364], [7.324, 6.758, 22.135], [2.934, 8.085, 20.912], [3.875, 6.703, 23.863], [4.241, 10.461, 23.049], [2.217, 5.291, 16.804], [7.762, 8.852, 20.993], [8.508, 5.008, 19.309], [4.511, 1.469, 20.96], [4.725, 3.604, 19.482], [0.621, 10.21, 24.075], [8.07, 7.455, 15.056], [8.659, 6.325, 15.082], [1.749, 6.865, 12.305], [3.122, 6.984, 14.174], [2.505, 8.4, 10.778], [8.087, 4.37, 12.11], [6.788, 6.943, 17.005], [9.232, 5.965, 13.913], [5.317, 6.161, 15.599], [0.624, 8.698, 14.706], [4.569, 8.922, 16.212], [6.345, 1.307, 12.28], [5.958, 3.516, 15.553], [8.71, 5.619, 16.096], [4.781, 8.977, 17.542], [3.432, 8.576, 15.838], [6.752, 8.732, 13.703], [5.59, 9.216, 15.542], [10.181, 9.198, 14.268], [2.019, 6.938, 18.79]]}, "structure_after_r2SCAN": {"cell_angstrom": [10.5, 10.5, 30.0], "elements": "O O Si Si Si O O O Si O O Si O O Si O Si O Si Si O O O O O Si O Si O O O O Si O Si Si O O Si O O O O Si O O O O O O Si O O Si O O O O O O Si O Si O Si Si O O O Si Si O O O O O O O Hf O O Hf O Hf O Hf Hf O Hf O Hf Hf O O Hf O O O Hf O O O O O O Hf O O Hf O O Hf O O Hf O Hf O Hf O Hf Hf Hf O Hf O Hf O O O Hf O O O O O O O O O Hf O O Hf O C O Ca Ca O Ca O O O C C O O O O Ca O C O", "tags": "11100011100110011011101000011110000000100010011110101111001111101011100022111121112122111221121122212221122111211111211112212211121212112211111211111111111111111111", "positions_angstrom": [[5.69, 9.201, 11.026], [1.226, 9.821, 11.678], [0.572, 6.161, 11.388], [5.177, 0.056, 7.113], [10.236, 8.836, 7.499], [8.065, 0.122, 8.812], [4.414, 7.07, 10.256], [9.428, 3.283, 13.93], [4.933, 4.707, 14.519], [1.141, 4.42, 7.892], [4.697, 5.555, 5.932], [9.308, 4.547, 12.956], [9.786, 0.844, 10.759], [2.021, 5.082, 5.528], [1.091, 3.98, 6.326], [9.836, 1.383, 15.69], [2.463, 3.947, 15.532], [6.965, 6.523, 7.076], [9.144, 10.126, 9.928], [4.616, 4.042, 9.469], [1.098, 6.228, 9.794], [5.476, 10.496, 8.676], [8.023, 6.878, 9.418], [4.266, 1.364, 6.714], [8.49, 2.088, 7.083], [3.159, 6.142, 6.058], [2.283, 10.496, 5.742], [5.242, 10.482, 10.24], [0.121, 4.714, 12.018], [1.708, 1.837, 10.798], [6.037, 1.252, 10.958], [9.384, 10.019, 6.703], [2.674, 8.983, 6.256], [4.204, 9.258, 6.833], [2.622, 1.268, 6.726], [8.585, 3.684, 6.739], [8.774, 4.814, 7.92], [2.877, 6.382, 7.645], [2.839, 1.457, 9.72], [6.706, 0.15, 6.506], [2.934, 7.616, 5.374], [1.292, 8.655, 7.087], [0.442, 1.36, 13.149], [8.154, 0.487, 7.234], [1.854, 2.555, 6.147], [8.366, 9.112, 10.906], [3.177, 4.742, 9.615], [3.625, 0.16, 10.384], [5.642, 4.102, 10.701], [9.471, 7.399, 7.306], [6.462, 4.07, 12.054], [7.084, 4.106, 6.148], [6.916, 7.142, 11.729], [0.698, 0.794, 11.64], [5.691, 4.969, 13.114], [3.35, 4.301, 14.194], [10.009, 3.853, 5.893], [5.543, 4.683, 8.296], [3.497, 3.433, 16.716], [9.66, 6.973, 11.435], [8.258, 7.498, 10.873], [4.626, 7.792, 12.841], [0.017, 2.198, 14.457], [2.164, 1.002, 8.286], [5.322, 7.61, 11.402], [2.068, 5.464, 8.708], [1.333, 2.905, 15.086], [4.058, 2.49, 9.376], [6.687, 4.279, 17.708], [8.352, 6.4, 7.938], [6.032, 5.204, 6.822], [10.206, 9.215, 9.079], [8.962, 3.099, 22.529], [1.456, 9.96, 21.91], [9.583, 1.528, 20.622], [6.819, 0.403, 12.904], [7.34, 8.829, 17.4], [4.274, 6.413, 18.575], [2.898, 8.36, 22.359], [9.184, 9.339, 13.728], [7.189, 4.219, 20.478], [8.477, 8.285, 18.956], [9.54, 8.443, 24.174], [5.372, 3.39, 21.07], [1.486, 1.365, 23.835], [2.667, 1.323, 22.172], [5.914, 10.168, 17.825], [4.59, 5.45, 21.251], [5.504, 2.863, 17.091], [3.716, 3.142, 22.325], [8.273, 1.18, 22.325], [0.228, -0.131, 20.22], [-0.19, 8.422, 20.038], [6.397, 4.516, 23.07], [5.607, 10.276, 21.17], [9.335, 3.11, 18.419], [9.352, 6.793, 22.288], [6.799, 7.506, 24.1], [5.524, 6.38, 23.149], [2.057, 10.151, 18.742], [9.467, 9.934, 22.034], [1.091, 3.315, 22.036], [1.567, 8.411, 23.989], [6.395, 1.811, 21.77], [6.491, 2.543, 12.688], [0.213, 6.686, 23.749], [1.31, 6.575, 22.05], [1.593, 1.497, 20.409], [5.521, 7.054, 20.179], [1.934, 4.9, 20.158], [1.479, 4.79, 24.058], [3.038, 1.612, 18.855], [9.481, -0.174, 18.477], [9.486, 6.494, 18.656], [8.922, 1.42, 17.431], [4.87, 8.967, 19.419], [8.306, 5.003, 22.29], [7.054, 6.652, 18.937], [0.327, 3.162, 20.064], [6.538, 0.471, 19.47], [0.57, 6.558, 20.034], [2.61, 4.936, 22.35], [0.098, 3.148, 23.73], [4.414, 1.049, 17.515], [7.969, 8.303, 22.695], [9.482, 1.183, 24.017], [2.975, 8.344, 18.588], [9.747, 4.857, 20.522], [7.004, 1.368, 16.989], [6.966, 10.096, 22.693], [2.838, 4.952, 18.234], [9.503, 4.974, 24.07], [1.625, 3.068, 18.47], [4.983, 8.151, 21.912], [6.981, 6.595, 21.69], [2.6, 7.903, 20.463], [3.528, 6.526, 23.41], [3.894, 10.284, 22.597], [1.978, 5.274, 16.299], [7.364, 8.715, 20.542], [8.19, 4.855, 18.861], [4.135, 1.249, 20.517], [4.377, 3.406, 19.087], [0.274, 10.033, 23.623], [7.611, 7.191, 14.854], [8.364, 6.175, 15.0], [1.706, 6.834, 12.253], [2.9, 6.955, 14.154], [2.578, 8.369, 10.852], [8.025, 4.439, 11.96], [6.261, 6.682, 16.802], [9.135, 5.871, 13.925], [4.786, 6.078, 15.32], [0.506, 8.231, 14.636], [4.248, 9.197, 15.735], [6.469, 1.336, 12.215], [5.683, 3.481, 15.241], [8.422, 5.52, 16.048], [4.38, 8.738, 17.0], [3.182, 9.008, 15.141], [6.57, 8.812, 13.664], [5.308, 9.782, 15.332], [10.109, 8.784, 14.16], [1.695, 6.794, 18.336]]}, "run_times": ["melt and quench of 2 cells with the learned potential PET-MAD, 64 runs (164 atoms): 2,156 to 4,932 s each on 4 vCPUs (AMD EPYC, Intel Xeon).", "r²SCAN relaxation, 125 runs (164 atoms): 141 to 1,114 s each on 16 vCPUs (AMD EPYC, Intel Xeon).", "HSE06 single point, 4 runs (164 atoms): 451 to 696 s each on 16 vCPUs (AMD EPYC)."]}